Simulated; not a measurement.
{"material": "amorphous Si₇₈B₂₂ oxynitride with 58% N", "family": "silicate glasses and oxynitrides", "design": {"base": "Si", "second": "B", "second_percent": 22, "third": null, "third_percent": 0, "fourth": null, "fourth_percent": 0, "nitrogen": 58}, "nominal_atomic_percent": {"B": 8.92, "N": 34.47, "O": 24.96, "Si": 31.64}, "method": "One cell of this glass, which learned potentials quenched from the melt and DFT then relaxed. One cell's values scatter about the glass's. Springs kept the hot anions from pairing. So fast a quench leaves more disorder than a real glass has, and the composition may really crystallise or unmix. VASP then calculated the cells in r²SCAN+rVV10 at one k-point, without spin. A cell counts as relaxed if no force is over 0.15 eV/Å. A learned potential proposes how the ions follow a strain or a field, and directions in which it slides are pinned. That can leave one cell's modulus a fifth too high. The moduli are Voigt's averages, an upper bound. Neighbours are counted within 1.32 times the cation's usual distance to its three nearest anions, and their means are over the cations. The mean bond length averages each kind of bond's median. The formation energy is from the elements' crystals and molecules, whose runs had their own cutoff and k-meshes, with no correction. The electrons' responses are plain r²SCAN's. The spectrum is of independent electrons on a finer mesh, with the empty bands raised by HSE06's shift. Tauc's line is fitted where α is 30,000 to 200,000 per cm, and no gap is given where it ends well below the cells' lowest transitions. The index is at 633 nm, from ε∞ in a finite field, with that spectrum's dispersion.", "check_against_measurements": {"summary": "Against measurements on dense films and bulk glasses of oxides and oxynitrides, this method's mean error, and its root-mean-square error in a change, were: density 1% low and 5% (45 cases); Young's modulus 18% low and 21% (29 cases); index 1% high and 3% (34 cases); dielectric constant κ 3% low and 37% (76 cases); Tauc gap 13% low and 23% (31 cases, and 1 with no value). Over amorphous materials of all sorts, they were 1% high and 2% for 50 bond lengths, and 1% high and 13% for 53 coordination numbers. No formation energy or thermal conductivity was compared.", "properties": {"density": {"bar": "met", "least_change_taken_as_resolved": "12%"}, "Young's modulus": {"bar": "missed, with an error in a change of 21% (23% among films), against a bar of 11% and 64% for predicting no change", "least_change_taken_as_resolved": "26%"}, "refractive index": {"bar": "missed, with an error in a change of 4.1% among films, against a bar of 3.5% and 19% for predicting no change", "least_change_taken_as_resolved": "7%"}, "dielectric constant κ": {"bar": "missed, with an error in a change of 37% (45% among films), against a bar of 15% and 90% for predicting no change", "least_change_taken_as_resolved": "57%"}, "Tauc gap": {"bar": "missed, with an error in a change of 23%, against a bar of 9% and 39% for predicting no change", "least_change_taken_as_resolved": "26%"}, "mean bond length": {"bar": "missed, with an error in a change of 2.7% among films, against a bar of 2% and 22% for predicting no change", "least_change_taken_as_resolved": "4%"}, "mean coordination number": {"bar": "missed, with an error in a change of 13% (15% among films), against a bar of 10% and 69% for predicting no change", "least_change_taken_as_resolved": "17%"}}}, "caution": "Some of these results are doubtful; see the notes after them.", "atoms_in_the_cell": {"B": 9, "N": 35, "O": 27, "Si": 33}, "density_g_per_cm3": 2.698, "youngs_modulus_gpa": 168.989, "mean_coordination": 3.786, "mean_bond_length_angstrom": 1.655, "formation_energy_ev_per_atom": -1.743, "bulk_modulus_gpa": 124.841, "shear_modulus_gpa": 66.302, "failures": [], "structure_from_the_learned_potential": {"cubic_cell_side_angstrom": 10.639, "positions_angstrom": {"B": [[5.731, 4.47, 10.43], [0.215, 8.916, 9.96], [0.089, 1.524, 2.727], [3.787, 10.188, 4.499], [1.98, 8.55, 5.267], [4.166, 1.176, 8.217], [9.279, 6.253, 6.14], [4.351, 0.433, 10.407], [9.873, 0.27, 8.957]], "N": [[9.681, 3.957, 0.665], [7.168, 8.371, 3.758], [1.367, 4.865, 3.592], [10.211, 10.194, 10.194], [6.698, 1.091, 2.632], [1.284, 9.474, 6.172], [9.301, 2.39, 6.558], [1.709, 4.885, 0.662], [1.108, 0.729, 1.999], [4.649, 4.465, 6.483], [7.388, 8.292, 9.056], [4.581, 5.033, 0.437], [7.9, 3.511, 2.778], [6.005, 6.771, 2.29], [3.307, 6.409, 2.569], [8.58, 6.565, 7.143], [1.403, 8.823, 9.233], [5.625, 3.677, 9.234], [3.006, 0.356, 7.95], [8.153, 3.455, 8.899], [4.962, 10.608, 3.828], [0.428, 2.376, 3.906], [3.064, 8.965, 4.372], [5.9, 2.609, 4.818], [9.461, 10.429, 7.58], [1.931, 7.095, 5.077], [2.981, 4.424, 8.747], [4.848, 6.888, 4.891], [4.065, 0.926, 1.146], [6.82, 5.389, 4.801], [7.427, 0.258, 5.413], [9.456, 1.254, 2.014], [8.204, 8.013, 1.113], [0.297, 3.894, 8.822], [5.011, 1.155, 9.344]], "O": [[4.316, 2.296, 7.278], [5.217, 4.342, 2.915], [2.698, 2.817, 2.416], [10.068, 5.898, 5.16], [6.98, 4.628, 0.373], [10.088, 0.35, 5.062], [0.726, 7.053, 2.031], [3.742, 9.861, 10.177], [7.153, 1.309, 7.986], [9.174, 6.108, 2.424], [9.259, 8.725, 5.413], [5.969, 6.417, 7.459], [7.299, 1.901, 0.227], [1.336, 4.55, 6.291], [3.055, 3.033, 4.884], [8.732, 6.03, 9.857], [10.232, 9.2, 2.087], [9.919, 1.602, 9.129], [1.21, 1.64, 6.449], [3.361, 8.253, 7.964], [10.213, 7.769, 10.465], [2.949, 6.786, 10.018], [6.842, 8.512, 6.395], [1.251, 6.354, 7.998], [5.828, 9.449, 1.461], [3.322, 0.495, 5.384], [1.644, 2.347, 0.075]], "Si": [[1.724, 5.807, 2.161], [10.345, 10.59, 1.253], [4.455, 3.0, 5.648], [8.242, 0.936, 6.843], [1.46, 4.736, 7.909], [6.306, 0.988, 4.31], [6.319, 6.873, 3.97], [3.396, 7.268, 4.109], [3.083, 5.208, 10.311], [6.743, 2.26, 9.294], [6.525, 3.97, 3.836], [8.389, 4.522, 10.14], [5.556, 5.803, 6.028], [10.22, 9.774, 6.172], [1.039, 5.662, 5.08], [2.154, 0.327, 6.48], [4.442, 3.873, 8.071], [9.009, 4.584, 2.098], [6.819, 8.272, 2.02], [2.44, 1.614, 1.364], [5.286, 0.194, 2.159], [7.244, 7.487, 7.627], [9.595, 2.925, 8.213], [2.194, 7.395, 8.743], [7.674, 9.152, 5.186], [9.862, 7.65, 1.641], [0.661, 3.692, 10.575], [7.878, 1.935, 1.793], [1.915, 3.253, 3.746], [8.375, 7.603, 10.118], [10.543, 1.841, 5.468], [2.911, 9.581, 8.841], [4.776, 5.658, 2.023]]}}, "structure_relaxed_by_dft": {"cubic_cell_side_angstrom": 10.621, "positions_angstrom": {"B": [[5.72, 4.452, 10.418], [0.219, 8.898, 9.947], [0.092, 1.52, 2.73], [3.773, 10.172, 4.479], [1.967, 8.54, 5.248], [4.177, 1.166, 8.199], [9.233, 6.236, 6.132], [4.362, 0.422, 10.38], [9.853, 0.267, 8.944]], "N": [[9.663, 3.949, 0.667], [7.158, 8.363, 3.742], [1.337, 4.857, 3.573], [10.193, 10.168, 10.18], [6.681, 1.101, 2.634], [1.285, 9.465, 6.164], [9.28, 2.396, 6.547], [1.7, 4.868, 0.663], [1.112, 0.724, 1.998], [4.634, 4.466, 6.474], [7.396, 8.306, 9.032], [4.571, 5.02, 0.435], [7.907, 3.501, 2.797], [5.992, 6.767, 2.289], [3.304, 6.388, 2.569], [8.564, 6.545, 7.157], [1.401, 8.812, 9.211], [5.604, 3.662, 9.225], [3.006, 0.36, 7.94], [8.125, 3.451, 8.891], [4.952, 10.592, 3.819], [0.429, 2.37, 3.9], [3.046, 8.955, 4.343], [5.901, 2.61, 4.824], [9.446, 10.408, 7.569], [1.913, 7.081, 5.065], [2.963, 4.416, 8.723], [4.836, 6.882, 4.887], [4.061, 0.922, 1.128], [6.817, 5.391, 4.808], [7.416, 0.254, 5.405], [9.442, 1.258, 2.008], [8.192, 8.002, 1.108], [0.292, 3.885, 8.803], [5.028, 1.139, 9.32]], "O": [[4.317, 2.291, 7.261], [5.231, 4.332, 2.913], [2.692, 2.813, 2.403], [10.02, 5.882, 5.146], [6.966, 4.61, 0.391], [10.065, 0.356, 5.06], [0.74, 7.062, 2.035], [3.758, 9.828, 10.146], [7.148, 1.313, 7.966], [9.177, 6.103, 2.407], [9.253, 8.7, 5.395], [5.956, 6.41, 7.466], [7.281, 1.887, 0.232], [1.311, 4.536, 6.266], [3.049, 3.048, 4.876], [8.707, 6.023, 9.843], [10.195, 9.187, 2.102], [9.888, 1.601, 9.117], [1.21, 1.654, 6.44], [3.351, 8.225, 7.933], [10.206, 7.744, 10.455], [2.931, 6.771, 10.004], [6.833, 8.479, 6.365], [1.234, 6.343, 7.974], [5.827, 9.442, 1.447], [3.321, 0.502, 5.373], [1.654, 2.337, 0.055]], "Si": [[1.722, 5.802, 2.149], [10.329, 10.572, 1.257], [4.45, 2.996, 5.639], [8.234, 0.935, 6.829], [1.445, 4.723, 7.886], [6.293, 0.989, 4.309], [6.309, 6.867, 3.967], [3.384, 7.262, 4.099], [3.071, 5.191, 10.294], [6.724, 2.25, 9.281], [6.533, 3.966, 3.847], [8.367, 4.515, 10.13], [5.545, 5.803, 6.029], [10.208, 9.753, 6.162], [1.013, 5.652, 5.059], [2.153, 0.339, 6.47], [4.43, 3.873, 8.059], [9.026, 4.565, 2.12], [6.811, 8.26, 2.012], [2.44, 1.605, 1.353], [5.281, 0.199, 2.152], [7.234, 7.479, 7.619], [9.564, 2.926, 8.204], [2.183, 7.377, 8.724], [7.67, 9.135, 5.166], [9.849, 7.635, 1.645], [0.654, 3.678, 10.552], [7.864, 1.935, 1.793], [1.913, 3.253, 3.733], [8.371, 7.598, 10.098], [10.519, 1.854, 5.462], [2.914, 9.558, 8.817], [4.771, 5.643, 2.018]]}}, "notes_on_the_results": {"known_limit": "Over the 5 cells of amorphous Si₇₈B₂₂ oxynitride with 58% N, 10 of the 45 B atoms have only two neighbours. The learned potential's fast quench often leaves such atoms, so boron's coordination here, and the properties that depend on it, needn't be a real glass's."}, "run_times": ["melt and quench on the learned potential PET-MAD-S 1.6 (with VASP's single points, to correct its pressure), 6 runs (101 to 104 atoms): 7,670 to 7,921 s each on 4 vCPUs (AMD EPYC).", "r²SCAN+rVV10 relaxation in VASP, 6 runs (101 to 104 atoms): 178 to 5,125 s each on 16 vCPUs (AMD EPYC, Intel Xeon).", "r²SCAN response to a field in VASP, 3 runs (101 atoms): 1,124 to 1,240 s each on 16 vCPUs (AMD EPYC).", "r²SCAN+rVV10 force constants in VASP, 3 runs (101 atoms): 492 to 646 s each on 16 vCPUs (AMD EPYC).", "r²SCAN+rVV10 elastic constants in VASP, 5 runs (101 to 104 atoms): 832 to 1,029 s each on 16 vCPUs (AMD EPYC).", "HSE06 levels in VASP, 3 runs (101 atoms): 112 to 142 s each on 16 vCPUs (AMD EPYC, Intel Xeon).", "r²SCAN optical spectrum in VASP, 3 runs (101 atoms): 371 to 640 s each on 16 vCPUs (AMD EPYC, Intel Xeon)."]}